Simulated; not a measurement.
{"formula": "Ta4Ru5Rh", "space_group": "C2/m", "property": "orbital make-up of the electronic states", "method": {"name": "r²SCAN, with Löwdin's projections of the states", "program": "our DFT code", "known_error": "In our tests on 61 crystals, our DFT code and VASP agreed within 0.05 eV on a centre and 1 point on a share nine times in ten, but another choice of orbitals often changes a share by 10 to 60% of itself, and typically moves a centre by 0.1 eV, or by 0.3 for an early metal's d and 0.7 for a metal's p."}, "notes": ["Our DFT code projects the states on free atoms' orbitals, made orthogonal by Löwdin's method, and our own script averages over energy, so counts and shares are approximate.", "A shell's centre is the mean energy of the middle 80% of its filled states, over all its element's atoms, and its marks are the means around their 10% and 90% points. Its count includes its share of the bonds, so a formally empty shell has one too.", "Energies are from the Fermi level, and states are counted down to −12 eV, or −17 for Ta 5d. A shell may have gaps between its marks, so its centre is a mean and needn't be a level. Weight in a distant band can pull a mark far out, and the centre too.", "Densities of states are of both spins, and are converged to about 5%, except beside narrow peaks and in dips. Those at the Fermi level are averaged over about 0.1 eV, so beside a steep edge they take in its tail.", "The rest of the states lies in shells that aren't named, such as most elements' outer s, or in no orbital, as between the atoms. Most metals' empty p shells aren't projected on, so their neighbours' counts and shares take in part of that weight.", "These states are calculated without spin–orbit coupling, which would split Ta 5d."], "values": {"filled_shells": {"Ta 5d": {"electrons_per_atom": 3.7, "centre_eV": -3.45, "lower_mark_eV": -5.4, "upper_mark_eV": -1.2}, "Ru 4d": {"electrons_per_atom": 7.3, "centre_eV": -3.12, "lower_mark_eV": -5.2, "upper_mark_eV": -1.2}, "Rh 4d": {"electrons_per_atom": 8.2, "centre_eV": -3.31, "lower_mark_eV": -5.2, "upper_mark_eV": -1.2}}, "states_at_the_fermi_level_per_eV_per_atom": 0.44, "mean_states_per_eV_per_atom_in_ranges_from_the_fermi_level": {"−1.5 to 0 eV": 0.67, "−0.3 to 0 eV": 0.35, "0 to 0.3 eV": 0.49, "0 to 1.5 eV": 0.85}, "shares_at_the_fermi_level_percent": {"Ru 4d": 57, "Ta 5d": 24, "Rh 4d": 9, "the rest": 11}, "states_at_the_fermi_level_per_eV_per_atom_of_its_element": {"Ta 5d": 0.26, "Ru 4d": 0.5, "Rh 4d": 0.39}}, "structure": {"cell": {"a": 14.285, "b": 4.204, "c": 5.438, "beta": 110.05}, "sites": [["Ta", "4i", 0.1977, 0, 0.6308], ["Ta", "4i", 0.4152, 0, 0.1504], ["Ru", "2a", 0, 0, 0], ["Ru", "4i", 0.2051, 0, 0.1231], ["Ru", "4i", 0.3858, 0, 0.6412], ["Rh", "2c", 0, 0, 0.5]], "relaxed_in": "r²SCAN", "starting_structure": "a calculated one from the Alexandria database"}, "ground_state": {"method": "r²SCAN", "program": "our DFT code", "energy_above_hull_meV_per_atom": 5, "magnetic_order": "none"}, "notes_on_the_results": {"notes": ["Within 1.5 eV of the Fermi level the density of states, per eV and atom and averaged over about 0.1 eV, is highest (1.22) at +0.90 eV. Within 1.5 eV of the Fermi level it is lowest (0.32) at −0.20 eV."]}, "run_times": {"this_property": ["Our DFT code, r²SCAN single point with density of states (10 atoms, 567 k-points, 3,328-point k-mesh for the density of states): 68 s on 16 vCPUs (AMD EPYC)."]}}